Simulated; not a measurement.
{"formula": "RbCdIn2Br5", "space_group": "I4/mcm", "property": "orbital make-up of the electronic states", "method": {"name": "r²SCAN+rVV10, with Löwdin's projections of the states", "program": "our DFT code", "known_error": "In our tests on 61 crystals, our DFT code and VASP agreed within 0.05 eV on a centre and 1 point on a share nine times in ten, but another choice of orbitals often changes a share by 10 to 60% of itself, and typically moves a centre by 0.1 eV, or by 0.3 for an early metal's d and 0.7 for a metal's p."}, "notes": ["Our DFT code projects the states on free atoms' orbitals, made orthogonal by Löwdin's method, and our own script averages over energy, so counts and shares are approximate.", "A shell's centre is the mean energy of the middle 80% of its filled states, over all its element's atoms, and its marks are the means around their 10% and 90% points. Its count includes its share of the bonds, so a formally empty shell has one too.", "In our tests against measurement (in arXiv:1505.05245 and arXiv:2007.11150), r²SCAN put the d states of Zn and Cd 1.6 to 3.2 eV too high.", "Energies are from the valence-band top, and states are counted down to −17 eV. A shell may have gaps between its marks, so its centre is a mean and needn't be a level. Weight in a distant band can pull a mark far out, and the centre too.", "The shares of the highest filled and the lowest empty state are means over any states that are degenerate with them. Those within 0.3 eV can differ, since a flatter band nearby can outweigh that state.", "The rest of the states lies in shells that aren't named, such as most elements' outer s, or in no orbital, as between the atoms. Most metals' empty p shells aren't projected on, so their neighbours' counts and shares take in part of that weight.", "These states are calculated without spin–orbit coupling, which would split Br 4p, In 5p and Rb 4p.", "The remaining notes are on the crystal's structure and ground state.", "The gap of a halide in r²SCAN+rVV10 is typically 25 to 35% too narrow, by our tests."], "structure": {"cell": {"a": 8.399, "c": 16.193}, "sites": [["Rb", "4a", 0, 0, 0.25], ["Cd", "4b", 0, 0.5, 0.25], ["In", "8h", 0.1487, 0.6487, 0], ["Br", "4c", 0, 0, 0], ["Br", "16l", 0.1704, 0.6704, 0.3518]], "relaxed_in": "r²SCAN+rVV10", "starting_structure": "a calculated one from the Alexandria database"}, "values": {"filled_shells": {"Rb 4p": {"electrons_per_atom": 6.0, "centre_eV": -10.52, "lower_mark_eV": -10.6, "upper_mark_eV": -10.5}, "Cd 4d": {"electrons_per_atom": 10.0, "centre_eV": -8.73, "lower_mark_eV": -8.8, "upper_mark_eV": -8.5}, "In 5s": {"electrons_per_atom": 1.9, "centre_eV": -2.79, "lower_mark_eV": -5.2, "upper_mark_eV": -0.5}, "In 5p": {"electrons_per_atom": 0.9, "centre_eV": null, "lower_mark_eV": null, "upper_mark_eV": -1.6}, "Br 4p": {"electrons_per_atom": 5.5, "centre_eV": -2.68, "lower_mark_eV": -4.4, "upper_mark_eV": -1.5}}, "shares_within_0.3_eV_of_the_valence_band_top_percent": {"In 5s": 50, "Br 4p": 45, "In 5p": 2, "the rest": 2}, "shares_within_0.3_eV_of_the_conduction_band_bottom_percent": {"In 5p": 45, "Br 4p": 15, "In 5s": 2, "the rest": 38}, "shares_of_the_highest_filled_state_percent": {"In 5s": 53, "Br 4p": 45, "the rest": 2}, "shares_of_the_lowest_empty_state_percent": {"In 5p": 55, "Br 4p": 15, "In 5s": 1, "the rest": 28}}, "ground_state": {"method": "r²SCAN+rVV10", "program": "our DFT code", "energy_above_hull_meV_per_atom": 31, "magnetic_order": "none"}, "notes_on_the_results": {"notes": ["Part of In 5p lies far down, among the s bands, which pull its lower mark down to −15.0 eV, and can pull its centre too, which comes out at −4.92 eV, so neither is given as a value.", "The highest energy at which Rb 4p holds most of the states is −10.43 eV, and the next band begins 1.60 eV above that."]}, "run_times": {"this_property": ["Our DFT code, r²SCAN+rVV10 single point with density of states (18 atoms, 4×4×4 k-mesh, 8×8×8 k-mesh for the density of states): 53 s on 16 vCPUs (Intel Xeon)."]}}